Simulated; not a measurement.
{"formula": "Cs2CaMnI6", "space_group": "P-3m1", "property": "magnetic ground state among collinear orders", "method": {"name": "r²SCAN+U+rVV10 (U = 1.7 eV on Mn)", "program": "dft", "known_error": "On oxides and halides with a U in our tests, it told rightly whether a magnet has a net moment or is an antiferromagnet in 158 of 184, missed measured ordered moments by 0.3 μB on average, and gave an order to 10 of 11 that really have none. Its competing phases and elements may have used any of our builds. Put on one zero, their energies agreed within 0.13 meV per atom in nine of ten, but about one magnetic run in fifty ended in another state."}, "notes": ["The moments are spins alone, and a site's is that within a sphere whose radius is about 0.4 of its atom's shortest bond.", "The values with spin–orbit coupling rest on a further run, with no atom moved and the spins started along c. All the others leave it out.", "In our tests on five chlorides and bromides, the gap in r²SCAN with a U was up to 1.5 eV too narrow.", "With spin–orbit coupling a gap in r²SCAN+U+rVV10 is usually too narrow, so it needn't be nearer the real one than the gap without."], "caution": "Some of these results are doubtful; see the notes after them.", "values": {"magnetic_order": "antiferromagnetic", "kind_of_order_is_decided_in_this_method": true, "net_moment_μB_per_formula_unit": 0.0, "site_moments_μB": {"Mn": [4.63, -4.63]}, "with_spin_orbit": {"sizes_of_spin_moments_μB": {"Mn": 4.63}}, "without_it_on_the_same_k_points": {"sizes_of_spin_moments_μB": {"Mn": 4.63}}, "list_of_orders": [{"order": "the ground state's order (spins opposed in all of the Mn–Mn pairs at 7.15 Å and 2/3 at 8.25 Å)", "energy_meV_per_magnetic_atom": -1.7}, {"order": "spins opposed in none of the Mn–Mn pairs at 7.15 Å and 2/3 at 8.25 Å", "energy_meV_per_magnetic_atom": -1.3}, {"order": "spins opposed in all of the Mn–Mn pairs at 7.15 Å and none at 8.25 Å", "energy_meV_per_magnetic_atom": -0.4}, {"order": "parallel spins", "energy_meV_per_magnetic_atom": 0}]}, "structure": {"cell": {"a": 8.252, "c": 7.152}, "sites": [["Cs", "2d", "1/3", "2/3", 0.255], ["Ca", "1a", 0, 0, 0], ["Mn", "1b", 0, 0, 0.5], ["I", "6i", 0.1686, 0.8314, 0.7343]], "relaxed_in": "r²SCAN+U+rVV10 (U = 1.7 eV on Mn)", "starting_structure": "a calculated one from the Alexandria database"}, "ground_state": {"method": "r²SCAN+U+rVV10", "program": "dft", "energy_above_hull_meV_per_atom": 13}, "notes_on_the_results": {"notes": ["By their coarse meshes of k-points, the list's energies can be several meV off.", "Spins are opposed in all of the Mn–Mn pairs at 7.15 Å and in 2/3 at 8.25 Å. The spins form alternating (011) layers, 5.1 Å apart. With its spins parallel, the net moment is 5.00 μB per formula unit, which counts the spin outside the spheres too. The spins lie 7.2 Å or more apart and hardly couple, so they would be paramagnetic at all but the lowest temperatures.", "This is the lowest state found from four collinear starts. The list's distances and energies, per Mn, are from rougher runs with fewer k-points, on the structure relaxed from parallel spins. With the full k-points, and relaxed only where that promised a gain, this state lies 1.7 meV per Mn below parallel spins. Relaxing this order promised next to no gain, so its structure is the one to which the parallel start relaxed.", "The ground state's band edges weren't searched for again with spin–orbit coupling, so its gap with that may be too wide."]}}